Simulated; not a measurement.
{"formula": "KU3O9", "space_group": "Cmmm", "property": "effective masses", "method": {"name": "r²SCAN+U without spin–orbit coupling or phonons, as the bare bands' conductivity masses, averaged over each edge's carriers at 300 K", "program": "The DFT code and BoltzTraP2 26.3.1"}, "notes": ["A carrier's mass is the harmonic mean over directions.", "The distance to the next band is the least at one k-point, among the states within 0.1 eV of the edge.", "The moments are held in their order, which a real crystal may have lost at 300 K. Another order, even of nearly the same energy, can halve or double a heavy mass.", "Values are capped at 50 mₑ. A heavier mass is only rough, and the interpolation's noise can make it far too light.", "These masses can depend strongly on the U, and with the same U two codes differed by a quarter in one of our tests. Real carriers in such a crystal may hop as small polarons, which are left out.", "In reality an actinide's 5f bands are much changed by spin–orbit coupling and by correlation, which are left out, so the figures for any edge that is made of them are only a rough guide.", "The remaining notes are on the crystal's structure and ground state.", "The ground state's moments on uranium are the spins alone, without the orbital moments that spin–orbit coupling brings. The real moments on uranium, and their order, may be quite different, or they may vanish.", "In our tests on UO₂, CeO₂ and CeF₃, the gap in r²SCAN+U was about 1 to 3 eV too narrow (against the measured gaps in Chen and Kaltsoyannis, J. Phys. Chem. C 126, 11426, 2022; Lukens et al., Chemical Science, 2023; and Itoh et al., Journal of Luminescence, 2009).", "With spin–orbit coupling a gap in r²SCAN+U is usually too narrow, so it needn't be nearer the real one than the gap without.", "r²SCAN+U can choose the wrong magnetic order, or give one to a crystal that really has none.", "With a U, an order of the f orbitals can distort a crystal far more than it really does."], "caution": "Some of these results are doubtful; see the notes after them.", "values": {"electron_mass_mₑ": 28, "electron_masses_by_direction_mₑ": {"along a": 16, "along c": 24, "along b": "over 50"}, "electron_density_of_states_mass_mₑ": 18, "effective_density_of_conduction_states_at_300_K_per_cm3": 1.9e+21, "distance_to_the_next_conduction_band_of_its_spin_eV": 0.0, "hole_mass_mₑ": "over 50", "hole_masses_by_direction_mₑ": {"along b": "over 50", "along a": "over 50", "along c": "over 50"}, "hole_density_of_states_mass_mₑ": 28, "effective_density_of_valence_states_at_300_K_per_cm3": 3.8e+21, "distance_to_the_next_valence_band_of_its_spin_eV": 0.77}, "structure": {"cell": {"a": 8.128, "b": 13.878, "c": 4.17}, "sites": [["K", "2a", 0, 0, 0], ["U", "2b", 0.5, 0, 0], ["U", "4e", 0.25, 0.25, 0], ["O", "2c", 0.5, 0, 0.5], ["O", "4f", 0.25, 0.25, 0.5], ["O", "4i", 0, 0.2097, 0], ["O", "8p", 0.1974, 0.3933, 0]], "relaxed_in": "r²SCAN+U (U = 1 eV on uranium)", "starting_structure": "a calculated one, made by putting other elements into a structure from the Materials Project or the Crystallography Open Database and relaxing it with the learned potential PET-OMat"}, "ground_state": {"method": "r²SCAN+U", "program": "dft", "energy_above_hull_meV_per_atom": 32, "magnetic_order": "antiferromagnetic"}, "notes_on_the_results": {"notes": ["Electrons: 15.9 mₑ along a, 23.6 along c and 2900 along b, with a harmonic mean of 28.3. Their density-of-states mass, with all bands and valleys, is 18.0 mₑ. At the edge's own wavevector, the next band of its spin lies 0.05 eV higher. Among the states within 0.1 eV of the edge, that vertical distance falls to zero.", "Holes: 2400 mₑ along b, 5800 along a and over 100000 along c, with a harmonic mean of 5000. Their density-of-states mass, with all bands and valleys, is 28.3 mₑ. At the edge's own wavevector, the next band of its spin lies 1.42 eV lower. Among the states within 0.1 eV of the edge, that vertical distance falls to about 0.77 eV.", "The gap of these bands, 1.46 eV, is well under HSE06's, 2.80, so their edges may be other states than the real ones, or have other shapes.", "The magnetic cell is twice as large as the crystal's primitive cell. That folds the bands, so the next band can be the same one, brought from another wavevector.", "A check of the slopes at some points suggests that the interpolation makes the electrons about 8% too heavy.", "The remaining notes are on the crystal's structure and ground state.", "The crystal's relaxation began in space group P6mm with 13 atoms in the primitive cell, and didn't keep that symmetry."], "on_the_method": {"known_error": "We have no test on magnets or on bands as narrow as its electrons' and holes', whose masses depend strongly on the functional and the U, and whose real carriers often hop as small polarons."}}, "run_times": {"this_property": ["r²SCAN+U single point with band energies, 6 runs (26 atoms, 90 k-points, spin-polarised): from 59 s (bands at 1 k-point) to 11 min (bands at 320 k-points) on 16 vCPUs (Intel Xeon), summing to 31 min.", "BoltzTraP2, band interpolation and Boltzmann transport (26 atoms, 22 bands, 229 irreducible k-points): 4 s on 4 vCPUs (AMD EPYC).", "Together these used 8.4 vCPU-hours."]}}